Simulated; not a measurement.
{"series": "Sb in conducting carbides, on a non-metal's site", "what_changes": "the host", "about": "These values are gathered from the members' own records, and the series may have further members that aren't given here. A pair of members is compared in the methods that have both. The methods disagree on it if two put it in opposite orders, each by more than any stated margin, and it's otherwise too close to tell if one is within that margin. Signs are counted likewise. A percentage is null where the mean size is within the margin. Agreement between methods doesn't show that they're right.", "quantities": [{"quantity": "the solution energy from the guest's element, with the replaced atom going to its own pure element, in eV", "methods_and_checks": [{"for": ["TiC (C site)", "Ti₂AlC (C site)", "Ti₃SiC₂ (C site)", "Ti₃SiC₂ (Si site)", "V₂AlC (C site)", "ZrC (C site)", "NbC (C site)", "Mo₂C (C site)", "hexagonal MoC (C site)", "HfC (C site)", "TaC (C site)", "Ta₂AlC (C site)", "Ta₂C (C site)", "WC (C site)", "W₂C (C site)"], "about": "Calculated in the DFT code at 0 K, at r²SCAN's structures, which began from a learned potential's search. The other methods are single points. These solution energies haven't been checked against measurements."}, {"for": ["VC (C site)"], "about": "The other methods are single points. These solution energies haven't been checked against measurements."}], "members": [{"member": "TiC (C site)", "r²SCAN": 6.7, "PBEsol": 6.29, "RPBE": 6.32, "optB86b-vdW": 6.41}, {"member": "Ti₂AlC (C site)", "r²SCAN": 6.79, "PBEsol": 6.35, "RPBE": 6.39, "optB86b-vdW": 6.36}, {"member": "Ti₃SiC₂ (C site)", "r²SCAN": 6.89, "PBEsol": 6.6, "RPBE": 6.57, "optB86b-vdW": 6.62}, {"member": "Ti₃SiC₂ (Si site)", "r²SCAN": 0.34, "PBEsol": 0.37, "RPBE": 0.43, "optB86b-vdW": 0.39}, {"member": "VC (C site)"}, {"member": "V₂AlC (C site)", "r²SCAN": 8.76, "PBEsol": 8.28, "RPBE": 8.16, "optB86b-vdW": 8.2}, {"member": "ZrC (C site)", "r²SCAN": 5.17, "PBEsol": 4.94, "RPBE": 5.08, "optB86b-vdW": 5.1}, {"member": "NbC (C site)", "note": "Its own record lists a doubt.", "r²SCAN": 7.16, "PBEsol": 6.89, "RPBE": 6.92, "optB86b-vdW": 6.95}, {"member": "Mo₂C (C site)", "r²SCAN": 7.17, "PBEsol": 7.22, "RPBE": 7.14, "optB86b-vdW": 7.09}, {"member": "hexagonal MoC (C site)", "r²SCAN": 7.52, "PBEsol": 7.31, "RPBE": 7.27, "optB86b-vdW": 7.32}, {"member": "HfC (C site)", "r²SCAN": 6.28, "PBEsol": 5.96, "RPBE": 6.03, "optB86b-vdW": 6.09}, {"member": "TaC (C site)", "note": "Its own record lists a doubt.", "r²SCAN": 8.56, "PBEsol": 8.17, "RPBE": 8.23, "optB86b-vdW": 8.22}, {"member": "Ta₂AlC (C site)", "r²SCAN": 9.27, "PBEsol": 8.77, "RPBE": 8.78, "optB86b-vdW": 8.73}, {"member": "Ta₂C (C site)", "r²SCAN": 9.15, "PBEsol": 8.62, "RPBE": 8.72, "optB86b-vdW": 8.65}, {"member": "WC (C site)", "r²SCAN": 8.96, "PBEsol": 8.65, "RPBE": 8.65, "optB86b-vdW": 8.68}, {"member": "W₂C (C site)", "r²SCAN": 7.43, "PBEsol": 7.47, "RPBE": 7.4, "optB86b-vdW": 7.31}]}, {"quantity": "the migration barrier of the guest and a vacancy as a pair, along the easiest direction, in eV", "methods_and_checks": [{"for": ["TiC (C site)", "Ti₃SiC₂ (Si site)", "ZrC (C site)", "NbC (C site)", "hexagonal MoC (C site)", "HfC (C site)", "TaC (C site)", "WC (C site)"], "about": "Calculated in the DFT code at 0 K, at r²SCAN's structures, which began from a learned potential's search. The other methods are single points. In compounds, activation energies were on average 51% off the measured ones, and 9 of 10 were too high. That misses our mark for the values."}, {"for": ["VC (C site)"], "about": "The other methods are single points. In compounds, activation energies were on average 51% off the measured ones, and 9 of 10 were too high. That misses our mark for the values."}], "members": [{"member": "TiC (C site)", "r²SCAN": 3.03, "PBEsol": 2.9, "RPBE": 2.67, "optB86b-vdW": 2.98}, {"member": "Ti₃SiC₂ (Si site)", "r²SCAN": 0.7, "PBEsol": 0.83, "RPBE": 0.72, "optB86b-vdW": 0.78}, {"member": "VC (C site)"}, {"member": "ZrC (C site)", "r²SCAN": 3.49, "PBEsol": 3.38, "RPBE": 3.14, "optB86b-vdW": 3.47}, {"member": "NbC (C site)", "note": "Its own record lists a doubt.", "r²SCAN": 3.19, "PBEsol": 3.15, "RPBE": 2.93, "optB86b-vdW": 3.17}, {"member": "hexagonal MoC (C site)", "r²SCAN": 3.5, "PBEsol": 3.42, "RPBE": 3.3, "optB86b-vdW": 3.35}, {"member": "HfC (C site)", "r²SCAN": 4.03, "PBEsol": 3.84, "RPBE": 3.61, "optB86b-vdW": 3.9}, {"member": "TaC (C site)", "note": "Its own record lists a doubt.", "r²SCAN": 3.95, "PBEsol": 3.82, "RPBE": 3.62, "optB86b-vdW": 3.89}, {"member": "WC (C site)", "r²SCAN": 4.16, "PBEsol": 3.98, "RPBE": 3.89, "optB86b-vdW": 3.92}]}, {"quantity": "the activation energy at a fixed concentration of vacancies, in eV", "methods_and_checks": [{"for": ["TiC (C site)", "Ti₃SiC₂ (Si site)", "ZrC (C site)", "NbC (C site)", "hexagonal MoC (C site)", "HfC (C site)", "TaC (C site)", "WC (C site)"], "about": "Calculated in the DFT code at 0 K, at r²SCAN's structures, which began from a learned potential's search. The other methods are single points. In compounds, activation energies were on average 51% off the measured ones, and 9 of 10 were too high. That misses our mark for the values."}, {"for": ["VC (C site)"], "about": "The other methods are single points. In compounds, activation energies were on average 51% off the measured ones, and 9 of 10 were too high. That misses our mark for the values."}], "members": [{"member": "TiC (C site)", "r²SCAN": 2.85, "PBEsol": 2.73, "RPBE": 2.5, "optB86b-vdW": 2.8}, {"member": "Ti₃SiC₂ (Si site)", "r²SCAN": 0.61, "PBEsol": 0.72, "RPBE": 0.62, "optB86b-vdW": 0.67}, {"member": "VC (C site)"}, {"member": "ZrC (C site)", "r²SCAN": 3.27, "PBEsol": 3.17, "RPBE": 2.93, "optB86b-vdW": 3.26}, {"member": "NbC (C site)", "note": "Its own record lists a doubt.", "r²SCAN": 3.21, "PBEsol": 3.16, "RPBE": 2.94, "optB86b-vdW": 3.18}, {"member": "hexagonal MoC (C site)", "r²SCAN": 3.19, "PBEsol": 3.18, "RPBE": 3.01, "optB86b-vdW": 3.1}, {"member": "HfC (C site)", "r²SCAN": 3.83, "PBEsol": 3.65, "RPBE": 3.43, "optB86b-vdW": 3.72}, {"member": "TaC (C site)", "note": "Its own record lists a doubt.", "r²SCAN": 3.53, "PBEsol": 3.44, "RPBE": 3.24, "optB86b-vdW": 3.44}, {"member": "WC (C site)", "r²SCAN": 3.9, "PBEsol": 3.76, "RPBE": 3.64, "optB86b-vdW": 3.7}]}, {"quantity": "the binding energy of the lowest pair of the guest and a vacancy, positive where they attract, in eV", "methods_and_checks": [{"for": ["TiC (C site)", "Ti₃SiC₂ (Si site)", "ZrC (C site)", "NbC (C site)", "hexagonal MoC (C site)", "HfC (C site)", "TaC (C site)", "WC (C site)"], "about": "Calculated in the DFT code at 0 K, at r²SCAN's structures, which began from a learned potential's search. The other methods are single points. In compounds, activation energies were on average 51% off the measured ones, and 9 of 10 were too high. That misses our mark for the values."}, {"for": ["VC (C site)"], "about": "The other methods are single points. In compounds, activation energies were on average 51% off the measured ones, and 9 of 10 were too high. That misses our mark for the values."}], "members": [{"member": "TiC (C site)", "r²SCAN": 0.18, "PBEsol": 0.17, "RPBE": 0.17, "optB86b-vdW": 0.18}, {"member": "Ti₃SiC₂ (Si site)", "r²SCAN": 0.09, "PBEsol": 0.11, "RPBE": 0.09, "optB86b-vdW": 0.11}, {"member": "VC (C site)"}, {"member": "ZrC (C site)", "r²SCAN": 0.22, "PBEsol": 0.22, "RPBE": 0.21, "optB86b-vdW": 0.21}, {"member": "NbC (C site)", "note": "Its own record lists a doubt.", "r²SCAN": -0.03, "PBEsol": -0.01, "RPBE": 0.0, "optB86b-vdW": -0.01}, {"member": "hexagonal MoC (C site)", "r²SCAN": 0.31, "PBEsol": 0.24, "RPBE": 0.29, "optB86b-vdW": 0.25}, {"member": "HfC (C site)", "r²SCAN": 0.2, "PBEsol": 0.19, "RPBE": 0.18, "optB86b-vdW": 0.19}, {"member": "TaC (C site)", "note": "Its own record lists a doubt.", "r²SCAN": 0.42, "PBEsol": 0.38, "RPBE": 0.38, "optB86b-vdW": 0.45}, {"member": "WC (C site)", "r²SCAN": 0.26, "PBEsol": 0.22, "RPBE": 0.25, "optB86b-vdW": 0.23}]}]}